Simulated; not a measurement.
{"formula": "MnCo3Si4", "space_group": "R3", "property": "relaxed structure and formation energy", "method": {"name": "r²SCAN", "program": "dft", "known_error": "On magnetic metals in our tests, it missed measured formation enthalpies by 0.08 eV per atom and volumes by 2% on average. Its competing phases and elements may have used one too. Put on one zero, their energies agreed within 0.13 meV per atom in nine of ten, but about one magnetic run in fifty ended in another state."}, "notes": ["A learned potential took the relaxation's first steps, and DFT finished it. No distortion of lower symmetry was looked for, except any that an order of spins or orbitals brings, so the crystal may be unstable against one.", "The hull is built from a list of measured and predicted phases of these elements, in the same method. Most of those were relaxed by a learned potential and then loosely by DFT, which in a few left the potential's cell as it was.", "In our tests the cohesive energies of 22 transition metals missed by 0.4 eV per atom on average, and a compound carries its elements' errors in proportion.", "A label such as Si1 counts that element's sites, in the structure's order.", "The formation energy is relative to antiferromagnetic δ-Mn (lower in r²SCAN than its usual form), ferromagnetic fcc Co (lower in r²SCAN than its usual form) and diamond Si.", "Our list of phases has no other structure of this formula, so none was compared.", "r²SCAN puts the magnetic metals Cr, Fe and Co too low in energy beside many of their compounds, so one that has been made can seem unstable, most of all where that element is among its competing phases. In our tests, the formation energies of CoSb, Co₂P, Zr₂Co, HfCo₂, FeGe, FeSi and Cr₃Si lay about 0.1 to 0.2 eV per atom above measured ones, but those of Pt's alloys with Cr or Fe (CrPt₃, FePt, FePt₃ and Fe₃Pt) lay about as far below.", "r²SCAN can give a metal moments that are too large, or that the real one lacks, and can choose the wrong order."], "caution": "Some of these results are doubtful; see the notes after them.", "values": {"formation_energy_eV_per_atom": -0.415, "energy_above_hull_meV_per_atom": 32, "cohesive_energy_eV_per_atom": 4.93, "band_gap_eV": 0.0, "states_at_fermi_level_per_eV_per_atom": 0.07, "unenhanced_sommerfeld_coefficient_mJ_per_K2_per_mol_of_atoms": 0.16, "density_g_per_cm3": 6.61, "volume_Å3_per_atom": 10.8, "magnetic_order": "ferromagnetic", "kind_of_order_is_decided_in_this_method": true, "net_moment_μB_per_formula_unit": 2.01, "dimensions_of_bonding": 3, "is_polar": true, "nearest_neighbours_Å": {"Mn–Si": 2.25, "Co–Si": 2.28}, "neighbours": {"Mn": "7 Si (1 at 2.25, 3 at 2.32 and 3 at 2.43 Å) and 6 Co at 2.73 Å", "Co": "7 Si at 2.28 to 2.48 Å, 4 Co (2 at 2.67 and 2 at 2.72 Å) and 2 Mn at 2.73 Å", "Si1": "1 Mn at 2.25 Å, 6 Co (3 at 2.30 and 3 at 2.48 Å) and 6 Si (3 at 2.71 and 3 at 2.77 Å)", "Si2": "5 Co at 2.28 to 2.47 Å, 2 Mn at 2.32 and 2.43 Å and 6 Si at 2.71 to 2.77 Å"}, "lowest_mixture_of_other_formulas": [{"formula": "CoSi", "space_group": "P2_13", "share_of_atoms": 0.65, "formation_energy_eV_per_atom": -0.479, "structure_is_from": "the Materials Project"}, {"formula": "Mn5Si3", "space_group": "P6_3/mcm", "share_of_atoms": 0.2, "formation_energy_eV_per_atom": -0.378, "structure_is_from": "the Materials Project"}, {"formula": "CoSi2", "space_group": "Fm-3m", "share_of_atoms": 0.15, "formation_energy_eV_per_atom": -0.401, "structure_is_from": "the Materials Project"}], "energy_above_that_mixture_meV_per_atom": 32}, "structure": {"cell": {"a": 6.261, "c": 7.632}, "sites": [["Mn", "3a", 0, 0, 0], ["Co", "9b", 0.0193, 0.7644, 0.4811], ["Si", "3a", 0, 0, 0.7048], ["Si", "9b", 0.1087, 0.3958, 0.9099]], "relaxed_in": "r²SCAN", "before_relaxation": {"source": "a calculated one from the Open Quantum Materials Database", "space_group": "R3", "cell": {"a": 6.301, "c": 7.692}, "sites": [["Mn", "3a", 0, 0, 0], ["Co", "9b", 0.0208, 0.7636, 0.4805], ["Si", "3a", 0, 0, 0.7034], ["Si", "9b", 0.1083, 0.3964, 0.9099]]}}, "notes_on_the_results": {"notes": ["The states at the Fermi level are averaged over about 0.1 eV. Its bands overlap so little that this average may be what gives it most of them, so they and the Sommerfeld coefficient are only rough.", "The relaxed crystal is itself among the listed phases, one from OQMD.", "It has no gap, as the valence and conduction bands overlap, by at least 0.18 eV."]}, "run_times": {"relaxation_and_ground_state": ["The learned potential PET-OMat, first guess at the structure, which DFT may not use (8 atoms): 8 s on 4 vCPUs (Intel Xeon).", "r²SCAN single point, 4 runs (8 atoms): from 10 s (500 k-points, light settings) to 24 s (432 k-points, spin-polarised, light settings) on 4 vCPUs, summing to 76 s.", "r²SCAN single point, 11 runs (spin-polarised): from 9 s (8 atoms, 648 k-points, light settings) to 45 s (16 atoms, 504 k-points) on 16 vCPUs (AMD EPYC), summing to 4.0 min.", "r²SCAN relaxation, 3 runs (spin-polarised): from 12 s (8 atoms, 432 k-points, 5 steps) to 66 s (16 atoms, 180 k-points, 9 steps) on 16 vCPUs (AMD EPYC), summing to 1.7 min.", "r²SCAN single point, 2 runs (8 atoms, spin-polarised, light settings): 1.9 min (500 k-points) and 4.5 min (432 k-points) on 4 vCPUs.", "r²SCAN single point, 4 runs (spin-polarised, light settings): from 44 s (8 atoms, 500 k-points) to 2.2 min (16 atoms, 324 k-points) on 16 vCPUs (AMD EPYC), summing to 5.7 min.", "r²SCAN single point with band energies, 5 runs (8 atoms, 1,024 k-points, spin-polarised): from 15 s (bands at 10 k-points) to 35 s (bands at 833 k-points) on 16 vCPUs (AMD EPYC), summing to 2.1 min.", "Together these used 4.1 vCPU-hours."]}}